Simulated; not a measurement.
{"formula": "K4N2Br3", "space_group": "C2/c", "property": "magnetic ground state among collinear orders", "method": {"name": "r²SCAN+rVV10", "program": "dft", "known_error": "On insulators without a U in our tests, it told rightly whether a magnet has a net moment or is an antiferromagnet in 124 of 135, missed measured ordered moments by 0.4 μB on average, and gave an order to 9 of 22 that really have none. Its competing phases and elements may have used any of our builds. Put on one zero, their energies agreed within 0.13 meV per atom in nine of ten, but about one magnetic run in fifty ended in another state."}, "notes": ["The moments are spins alone, and a site's is that within a sphere whose radius is about 0.4 of its atom's shortest bond."], "caution": "Some of these results are doubtful; see the notes after them.", "values": {"magnetic_order": "ferromagnetic", "kind_of_order_is_decided_in_this_method": false, "net_moment_μB_per_formula_unit": 1.0, "magnetisation_T": 0.042, "site_moments_μB": {"N": 0.15}}, "structure": {"cell": {"a": 15.352, "b": 8.781, "c": 8.165, "beta": 92.59}, "sites": [["K", "8f", 0.0506, 0.226, 0.0116], ["K", "8f", 0.2193, 0.4268, 0.303], ["N", "8f", 0.2243, 0.2908, 0.968], ["Br", "4e", 0, 0.5114, 0.25], ["Br", "8f", 0.1321, 0.1023, 0.3876]], "relaxed_in": "r²SCAN+rVV10", "starting_structure": "a calculated one from the Alexandria database"}, "ground_state": {"method": "r²SCAN+rVV10", "program": "dft", "energy_above_hull_meV_per_atom": 63}, "notes_on_the_results": {"notes": ["The magnetic order is undecided, since the lowest states are too close to rank with confidence. One of them has opposed spins and no net moment, and the values are for another.", "This is the lowest state found from seven collinear starts. Most of the moment lies outside the spheres of the atoms that count as magnetic, so these energies aren't couplings between those atoms' spins.", "Where a spin is spread over several atoms, as here, the gap in r²SCAN+rVV10 was typically about half of HSE06's in our tests."]}}